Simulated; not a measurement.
{"formula": "Pb2V2O5(SeO3)2", "space_group": "P-1", "property": "relaxed structure and ground state", "method": {"name": "RPBE", "program": "dft", "in_general": "The crystal is relaxed with density functional theory in a plane-wave PAW code, using RPBE, a GGA functional, with spin. DFT starts from a learned potential's guess (PET-MAD or PET-OMat) where that lies near the starting structure, and from the starting structure too where the guess goes far. A few collinear magnetic orders are tried wherever a moment survives, and the relaxation keeps the starting symmetry unless such an order lowers it. All this is at 0 K, for perfectly ordered crystals, without zero-point energy, spin–orbit coupling, a Hubbard U or long-range dispersion forces.", "caveats": ["Spin–orbit coupling, which is left out, may narrow this gap. In our tests on 186 insulators with lead, pooled over methods from PBE and r²SCAN to hybrids and G₀W₀, it took 0.3 eV off the gap in the median, and up to 1.4."]}, "structure": {"cell": {"a": 8.964, "b": 7.68, "c": 10.919, "alpha": 91.49, "beta": 98.99, "gamma": 102.81}, "sites": [["Pb", "2i", 0.086, 0.3482, 0.2246], ["Pb", "2i", 0.2205, 0.2307, 0.8484], ["V", "2i", 0.1665, 0.8615, 0.2686], ["V", "2i", 0.2497, 0.8795, 0.5933], ["Se", "2i", 0.2898, 0.6992, 1.017], ["Se", "2i", 0.4293, 0.5473, 0.6546], ["O", "2i", 0.1583, 0.7928, 0.9311], ["O", "2i", 0.0857, 0.7421, 0.6115], ["O", "2i", 0.0068, 0.6886, 0.2532], ["O", "2i", 0.3858, 0.4927, 0.7993], ["O", "2i", 0.1034, 0.0354, 0.2093], ["O", "2i", 0.1992, 0.482, 0.0275], ["O", "2i", 0.2516, -0.0957, 0.4272], ["O", "2i", 0.2672, 1.0785, 0.6684], ["O", "2i", 0.3787, 0.4185, 0.3332], ["O", "2i", 0.2969, 0.7943, 0.177], ["O", "2i", 0.4098, 0.7839, 0.6579]], "relaxed_in": "RPBE", "starting_structure": "a measured one from the Crystallography Open Database", "before_relaxation": {"space_group": "P-1", "cell": {"a": 6.832, "b": 7.181, "c": 9.857, "alpha": 96.03, "beta": 93.66, "gamma": 95.45}, "sites": [["Pb", "2i", 0.1366, 0.4492, 0.2531], ["Pb", "2i", 0.1778, 0.1435, 0.8967], ["V", "2i", 0.3343, 0.9421, 0.2479], ["V", "2i", 0.3427, 0.8411, 0.5517], ["Se", "2i", 0.3335, 0.6621, 0.953], ["Se", "2i", 0.3416, 0.403, 0.6021], ["O", "2i", 0.1173, 0.7511, 0.9223], ["O", "2i", 0.1202, 0.7345, 0.5298], ["O", "2i", 0.1332, 0.785, 0.2276], ["O", "2i", 0.2287, 0.3922, 0.7468], ["O", "2i", 0.2608, 0.1207, 0.175], ["O", "2i", 0.2685, 0.4733, 0.0389], ["O", "2i", 0.3345, 0.0283, 0.4327], ["O", "2i", 0.3615, 0.972, 0.7088], ["O", "2i", 0.4472, 0.7025, 0.3676], ["O", "2i", 0.451, 0.8193, 0.0872], ["O", "2i", 0.4632, 0.6279, 0.6275]]}}, "values": {"volume_Å3_per_atom": 21.25, "density_g_per_cm3": 3.91, "formation_energy_eV_per_atom": -1.488, "band_gap_eV": 2.42, "least_direct_gap_eV": 2.47, "magnetic_order": "none"}, "measured": ["The calculation began from the structure of COD 4315913 (Li et al., Inorganic Chemistry, 2010, doi:10.1021/ic100462r)."], "notes_on_the_results": {"notes": ["Relaxed Pb₂V₂O₅(SeO₃)₂: space group P-1, 34 atoms in the primitive cell, 21.25 Å³ per atom, 3.91 g/cm³", "Neighbours: Pb1 has 6 O at 2.45 to 2.88 Å [PbO₆ octahedron, uneven bonds, angles 78 to 109°]. Pb2 has 4 O (3 at 2.35 to 2.40 and 1 at 2.77 Å) [PbO₄, all to one side, with angles of 77 to 166°; 1 more O at 3.12 Å]. V1 and V2 have 4 O at 1.65 to 1.83 Å [VO₄ tetrahedron, uneven bonds, angles 106 to 112°]. Se1 and Se2 have 3 O at 1.67 to 1.86 Å [SeO₃ trigonal pyramid]. O1 and O4 have 1 Se at 1.69 to 1.73 Å and 1 Pb at 2.35 to 2.56 Å (Se–O–Pb 127 to 131°). O2, O5 and O8 have 1 V at 1.65 to 1.68 Å and 1 Pb at 2.40 to 2.55 Å (V–O–Pb 141 to 151°). O3 has 1 V at 1.71 Å and 2 Pb at 2.38 and 2.88 Å. O6 has 1 Se at 1.70 Å and 2 Pb at 2.66 and 2.77 Å. O7 has 2 V at 1.77 and 1.83 Å (153° apart). O9 has 1 Se at 1.67 Å and 1 Pb at 2.64 Å (Se–O–Pb 158°). O10 and O11 have 1 V at 1.80 to 1.81 Å and 1 Se at 1.86 Å (V–O–Se 130 to 138°). The shortest Pb–V distance is 3.41 Å and V–V 3.50 Å.", "DFT ends in this structure from a learned potential's guess, which lay near the starting structure.", "Formation energy: −1.488 eV per atom, from fcc Pb (space group Fm-3m), bcc V (space group Im-3m), trigonal Se (space group P3_121) and O₂ molecules.", "Magnetism: no moments survive from a start with parallel spins.", "Band gap (RPBE): 2.42 eV, indirect, from a point near k = (0.3, 0.21, −0.28) to the zone-boundary point k = (0.5, −0.5, 0). The least direct gap is 2.47 eV, at a point near k = (0.32, 0.29, −0.11). Spin–orbit coupling, which is left out, may narrow this gap. In our tests on 186 insulators with lead, pooled over methods from PBE and r²SCAN to hybrids and G₀W₀, it took 0.3 eV off the gap in the median, and up to 1.4. Here k is in the reciprocal axes of the conventional cell."]}, "run_times": {"this_calculation": ["The learned potential PET-OMat, first guess at the structure, which DFT may not use (34 atoms): 12 s on 4 vCPUs (AMD EPYC).", "RPBE single point (34 atoms, 24 k-points, spin-polarised): 37 s on 16 vCPUs (Intel Xeon).", "RPBE relaxation, 3 runs (34 atoms): from 15 s (12 k-points, 7 steps) to 85 s (24 k-points, 21 steps) on 16 vCPUs, summing to 2.6 min.", "RPBE single point with band energies, 3 runs (34 atoms, 12 k-points): from 14 s (bands at 45 k-points) to 26 s (bands at 65 k-points) on 16 vCPUs (AMD EPYC), summing to 63 s.", "Together these used 69 vCPU-minutes."]}}